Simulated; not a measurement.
{"property": "capture of carriers at a defect's level", "host": "wurtzite AlN", "formula": "AlN", "space_group": "P6_3mc", "defect": "Mn on a site of Al", "symbol": "Mn_Al", "level": "(+1/0)", "series": ["Capture at the levels of Mn_Al in wurtzite AlN", "Capture at the (+1/0) level of Mn_Al in wurtzite AlN, alone and with a neighbouring defect", "Capture at the (+1/0) level of defects on a site of Al in wurtzite AlN", "Capture at the (+1/0) level of Mn on a cation's site, in several hosts"], "method": "Every value is calculated by DFT, and not measured, in our plane-wave PAW DFT code. Each is under its method's name: the screened hybrid HSE06; DD-r²SCAN, which is r²SCAN with a share of 1/ε∞ = 0.236 of unscreened exact exchange; the middle-range hybrid HISS; or plain r²SCAN, whose gap is too narrow. The cell has 160 sites, on r²SCAN's lattice, with one mean-value k-point and smooth cutoffs centred on 480 eV (HSE06 and HISS) and 510 eV (DD-r²SCAN and r²SCAN). Each charge's start came from a search of many sites, shapes and spins in r²SCAN and HSE06, on an earlier build. HSE06 relaxed those starts. To find two states that a downhill path joins, one charge's structure is then given the other charge and relaxed. Each method relaxed both states at those spins, and followed each along the line through the minima, with closed shells kept unpolarised. Lower electronic states were searched for at both minima's structures, and not at the other points. The points take a looser SCF tolerance than the default, which moved a test's energy by under 0.2 meV. Where the carrier leaves its orbital on the defect, the difference of the two curves is extended as a straight line. Levels have Kumagai and Oba's correction (Phys. Rev. B 89, 195205), and count from that method's own band edges. The ions beyond the cell are added, as a second vibration that a point charge displaces, to the relaxation energies, Huang–Rhys factors, light, barriers and cross-sections. Cross-sections follow Alkauskas, Yan and Van de Walle (Phys. Rev. B 90, 075202), on each method's anharmonic curves. All take HSE06's electron–phonon coupling with the bands within 26 meV of the edge, uncorrected for the cell's charge, and a point charge's Sommerfeld factor at HSE06's harmonic mean mass. That analysis is by our own code. There is no spin–orbit coupling, dispersion term, vibrational entropy or narrowing of the gap by vibrations.", "lab_check": {"result": "This kind missed most of the marks that were set before it was compared with measurements. Only its levels passed. The figures are HSE06's, mostly for Si, Ge and GaN, and no gate oxide or silicon nitride was checked.", "levels": "Passed in HSE06 and DD-r²SCAN, and missed in the other two. 55 of 57 were found, and missed by 0.13 eV on average (10% of the gap), and by up to 0.67. DD-r²SCAN's missed by 0.13, HISS's by 0.18 and r²SCAN's by 0.28. Differences within a host missed by 0.14 eV, which is 90% of their mean size, though those over 0.2 eV had the right sign in 93% of pairs. The only three in oxides (Ga₂O₃ and ZnO) were all about 0.4 eV too shallow (34 to 71% of their depth). HSE06's gaps of GaN and AlN are 8% too narrow, and the other hybrids' 5 to 16% too wide. Oxides' gaps may be further off.", "relaxation_energies": "Missed. 20 were too large by 0.17 eV on average (53% of the measured mean), as an offset and not a factor, and the other hybrids' were larger still. In GaN about 0.07 eV of that comes from how the measured ones are defined. Changes within a host were good to 28%, and those over 0.1 eV had the right sign in 96% of pairs. Ten phonon energies were 37% too low, largely as they leave out the ions beyond the cell.", "light": "Missed. All 16 energies were too low, by 0.45 eV on average (17%; DD-r²SCAN's missed by 12% and HISS's by 11%) and by up to 1.3 in ZnO, though changes over 0.2 eV within a host all had the right sign. Ten widths in GaN were within 11% on average, but their order was unreliable.", "cross_sections": "Missed badly. 30 of 44 got a value. The 16 that release under three times their relaxation energy were off by a median factor of 10, and by up to 10⁵. The other 14 were off by a median factor of about 6,000, and by up to 10¹⁰ or more, nearly all too low, as were all 7 at attractive centres.", "barriers": "Missed. The cross-sections' own had a value for only 11, which missed by 0.02 eV on average, or as much as their size. Of the 16 classical barriers on the curves, 8 were under 0.1 eV, and the rest were 0.12 to 2.3 eV. So a high barrier or a small cross-section here doesn't show that the real capture is slow."}, "known_error": "A random sample, of 69 levels of 25 defects, was repeated in HSE06 in a cell about twice as large, at one k-point. In gaps over 2 eV the levels moved by 0.3% of the gap on average, the relaxation energies by 1.5% of their mean and the barriers by 5% of theirs. In narrower gaps those were 1.3%, 7% and 27%, the last mostly in a few cases. Cross-sections typically moved under twofold, but at worst by over 10⁵ (in Ge). By the later, fuller set of those repeats, about one in nine distances between the minima, and one in seven Huang–Rhys factors, moved by 10% or more. Searching 26 crossings in all coordinates changed their barriers by about 20% of their mean, and lowered 5 by over 0.1 eV. In a small cell, VASP's HSE06 repeated 172 sums of the two relaxation energies to 0.3% of their mean in the wider gaps, and to 0.5% in the narrower. In one more it ended in another electronic state, and was 55% higher. A barrier that rests on an extended curve is rough. Searching 61 defects again, with three times the random moves, found a lower state at 7 of their 183 stable charges (4%).", "definitions": "Q is the mass-weighted distance along the straight line from the higher charge's minimum (x = 0) to the lower's (x = 1). A charge's relaxation energy is its energy at the other's structure above its own minimum. Its phonon energy is from the cell's curvature along Q about that minimum, and its Huang–Rhys factor counts the phonons in its relaxation. A barrier on the curves is the least classical energy at which the two states meet, with the carrier at its band's edge. Tunnelling or a crossing off the line can make a real activation energy far lower, and a repulsive centre's field adds to it. Marcus's is (released − λ)²/4λ, for the mean relaxation energy λ, where the two are within twofold. A capture is inverted if it releases more than the final charge's relaxation energy. Light's energies are vertical ones, between the level and that band's edge. They're given where they lie in the gap and both charges keep the carrier on the defect, and don't show that it glows. A width is at half height, for a Gaussian. It takes one vibration along the line for all those in the cell, and so is narrower than they would give wherever soft and stiff ones both take part. A cross-section is for direct capture by many phonons alone, into one final structure, and is the coefficient over √(3kT/m), with the density-of-states mass. It leaves out capture through excited or hydrogen-like states, other vibrations, Auger capture and light, so a real one can be far larger. The carrier is taken to be in its band, though many oxides trap holes by themselves. A host's atom between the sites, with an empty site beside it, has sometimes just swung aside by about 1 Å, with its bonds whole. A small v is a vacancy.", "band_gap_eV": {"HSE06": 5.59, "DD-r²SCAN": 6.65, "HISS": 6.62, "r²SCAN": 4.91}, "level_above_valence_band_eV": {"HSE06": 1.32, "DD-r²SCAN": 1.61, "HISS": 1.43, "r²SCAN": 1.22}, "distance_between_the_minima_u½Å": {"HSE06": 1.0, "DD-r²SCAN": 1.0, "HISS": 1.01, "r²SCAN": 0.99}, "longest_move_of_an_atom_Å": {"HSE06": 0.13, "DD-r²SCAN": 0.13, "HISS": 0.13, "r²SCAN": 0.13}, "part_of_each_relaxation_energy_from_ions_beyond_the_cell_eV": 0.2, "states": [{"charge": 1, "net_spin_μB": 3, "structure_in_HSE06": "One Mn lies on a 4-fold site of Al, with 4 N at 1.87 to 1.91 Å.", "relaxation_energy_eV": {"HSE06": 0.73, "DD-r²SCAN": 0.73, "HISS": 0.76, "r²SCAN": 0.7}, "phonon_energy_meV": {"HSE06": 70, "DD-r²SCAN": 70, "HISS": 71, "r²SCAN": 68}, "Huang_Rhys_factor": {"HSE06": 9.4, "DD-r²SCAN": 9.3, "HISS": 9.6, "r²SCAN": 9.1}}, {"charge": 0, "net_spin_μB": 4, "structure_in_HSE06": "One Mn lies on a 4-fold site of Al, with 4 N at 1.91 to 1.99 Å.", "relaxation_energy_eV": {"HSE06": 0.84, "DD-r²SCAN": 0.86, "HISS": 0.9, "r²SCAN": 0.78}, "phonon_energy_meV": {"HSE06": 71, "DD-r²SCAN": 73, "HISS": 74, "r²SCAN": 69}, "Huang_Rhys_factor": {"HSE06": 11.0, "DD-r²SCAN": 11.0, "HISS": 11.0, "r²SCAN": 10.0}}], "electron_capture": {"reaction": "Mn_Al(+1) + e⁻ → Mn_Al(0)", "centre": "attractive", "energy_released_eV": {"HSE06": 4.27, "DD-r²SCAN": 5.03, "HISS": 5.19, "r²SCAN": 3.69}, "barrier_rests_on_an_extended_curve_in": "HSE06, DD-r²SCAN, HISS and r²SCAN", "barrier_on_the_curves_eV": {"HSE06": "over 2.5", "DD-r²SCAN": "over 2.5", "HISS": "over 2.5", "r²SCAN": "over 2.5"}, "Marcus's_barrier_eV": {"HSE06": "over 2.5", "DD-r²SCAN": "over 2.5", "HISS": "over 2.5", "r²SCAN": "over 2.5"}, "emitted_light_eV": {"HSE06": 3.43, "DD-r²SCAN": 4.17, "HISS": 4.29, "r²SCAN": 2.91}, "its_width_at_0_K_eV": {"HSE06": 0.64, "DD-r²SCAN": 0.65, "HISS": 0.67, "r²SCAN": 0.6}, "absorbed_light_that_frees_the_carrier_eV": {"HSE06": 5.0, "DD-r²SCAN": 5.76, "HISS": 5.95, "r²SCAN": 4.39}, "doubts_on_the_cross_section": "In HSE06 the capture releases over three times its relaxation energy, where one vibration gives far too little, and other routes usually take over. An attractive centre often captures much faster through its hydrogen-like states.", "direct_multiphonon_cross_section_at_300_K_cm²": {"HSE06": "under 1e-24", "DD-r²SCAN": "under 1e-24", "HISS": "under 1e-24", "r²SCAN": "under 1e-24"}, "in_HSE06": {"coupling_eV_per_u½Å": 0.0045, "coupling_taken_at": "Mn_Al(0)", "Sommerfeld_factor_at_300_K": 11.0}}, "hole_capture": {"reaction": "Mn_Al(0) + h⁺ → Mn_Al(+1)", "centre": "neutral", "energy_released_eV": {"HSE06": 1.32, "DD-r²SCAN": 1.61, "HISS": 1.43, "r²SCAN": 1.22}, "barrier_rests_on_an_extended_curve_in": "HSE06, DD-r²SCAN, HISS and r²SCAN", "Marcus's_barrier_eV": {"HSE06": 0.09, "DD-r²SCAN": 0.21, "HISS": 0.11, "r²SCAN": 0.08}, "emitted_light_eV": {"HSE06": 0.59, "DD-r²SCAN": 0.88, "HISS": 0.67, "r²SCAN": 0.52}, "its_width_at_0_K_eV": {"DD-r²SCAN": 0.54}, "absorbed_light_that_frees_the_carrier_eV": {"HSE06": 2.16, "DD-r²SCAN": 2.47, "HISS": 2.32, "r²SCAN": 2.0}, "doubts_on_the_cross_section": "The coupling along the line is very weak, as it is where symmetry forbids it, so other vibrations, or a band just past the edge, may carry the capture.", "direct_multiphonon_cross_section_at_300_K_cm²": {"HSE06": 5.7e-19, "DD-r²SCAN": 4.9e-20, "HISS": 3.3e-19, "r²SCAN": 8.9e-19}, "its_range_among_the_hybrids_in_decades": 1.1, "in_HSE06": {"coupling_eV_per_u½Å": 0.0013, "coupling_taken_at": "Mn_Al(+1)", "Sommerfeld_factor_at_300_K": 1.0, "coefficient_at_300_K_cm³_per_s": 5.3e-12, "cross_section_cm²": {"150 K": 7.1e-19, "450 K": 6e-19}, "its_activation_energy_near_300_K_eV": 0.0}}, "agreement_between_methods": {"the_level_lies": {"in the gap's lower half": "HSE06, DD-r²SCAN, HISS and r²SCAN"}, "the_lower_barrier_on_the_curves_is": {"the hole's": "HSE06, DD-r²SCAN, HISS and r²SCAN"}, "the_electron's_capture_is": {"inverted": "HSE06, DD-r²SCAN, HISS and r²SCAN"}, "the_hole's_capture_is": {"inverted": "HSE06, DD-r²SCAN, HISS and r²SCAN"}, "range_of_λ_among_the_hybrids_as_percent_of_its_mean": 5}, "atoms_in_HSE06": {"orbital_that_takes_the_carrier": "By Löwdin's projections at x = 0.5 and one k-point, which can make like atoms differ, it has 41% on Mn1 (mostly d), 23% on N1 (mostly p) and 15% on N3 (mostly p), and 1% on the half of the atoms that is furthest from the defect.", "bonds_and_near_distances_that_change_most_Å_from_+1_to_0": ["N1–Mn1 1.865 → 1.986", "N3–Mn1 1.877 → 1.984", "N1–Al3 1.946 → 1.861", "N3–Al2 1.943 → 1.861", "N4–Mn1 1.912 → 1.987", "Al1–N1 1.951 → 1.892"], "columns": "atom | place at x = 0, in Å from the defect's middle | move to x = 1, in Å | moments at x = 0 and 1, in μB | Bader charges likewise", "nearest_atoms": ["Mn1 | 0.00 0.00 0.00 | -0.01 -0.01 0.03 | 2.88 3.61 | 1.67 1.56", "N1 | -1.53 -0.93 -0.53 | -0.13 -0.04 -0.02 | -0.03 0.07 | -2.06 -2.30", "N2 | -0.01 -0.01 1.87 | -0.01 -0.01 0.07 | -0.04 -0.03 | -2.04 -2.14", "N3 | 1.52 -0.96 -0.53 | 0.11 -0.01 -0.02 | 0.01 0.07 | -2.11 -2.29", "N4 | -0.03 1.84 -0.53 | 0.02 0.05 -0.02 | 0.07 0.07 | -2.21 -2.30", "Al1 | -1.56 -0.92 -2.48 | -0.02 -0.01 0.04 | 0.01 0.01 | 2.48 2.48", "Al2 | 3.11 0.00 0.06 | 0.01 -0.01 -0.01 | 0.01 0.02 | 2.48 2.48", "Al3 | -3.13 0.01 0.06 | -0.01 -0.03 -0.01 | 0.01 0.02 | 2.48 2.48"]}, "curves_in_HSE06": {"columns": "x | Q in u½Å | the cell's energy in eV above its own minimum, of Mn_Al(+1) | of Mn_Al(0). Brackets mark a point that the curve leaves out, as one charge's electrons are changing their state there or before it, and a dash one that wasn't obtained.", "points": ["-1.93 | -1.93 | 2.619 | –", "-1.45 | -1.45 | 1.417 | –", "-0.98 | -0.98 | 0.616 | (2.511)", "-0.50 | -0.50 | 0.152 | 1.460", "0.00 | 0.00 | 0.000 | 0.638", "0.25 | 0.25 | 0.036 | 0.355", "0.50 | 0.50 | 0.140 | 0.156", "0.75 | 0.75 | 0.308 | 0.039", "1.00 | 1.00 | 0.533 | 0.000", "1.47 | 1.48 | (1.056) | 0.135", "2.00 | 2.01 | – | 0.592", "2.56 | 2.56 | – | 1.391", "3.15 | 3.15 | – | 2.590"]}, "host_crystal": {"primitive_cell_Å": ["3.1071 0.0000 0.0000", "-1.5536 2.6908 0.0000", "0.0000 0.0000 4.9789"], "supercell_matrix": [[-4, 0, 0], [1, -2, 2], [2, 5, 0]], "nearest_image_Å": 12.4, "means_over_directions_in_r²SCAN": {"optical_permittivity": 4.24, "static_permittivity": 8.23, "mean_longitudinal_optical_phonon_meV": 113}, "masses_of_one_band_and_valley_in_HSE06": {"electron": {"density_of_states": 0.3, "harmonic_mean": 0.3}, "hole": {"density_of_states": 1.6, "harmonic_mean": 0.64}}}, "run_times": ["HSE06 relaxation and search for lower electronic states in our DFT code, 3 runs (160 atoms): 24 to 48 s each on one H100.", "HSE06 in our DFT code: both charges' relaxations, the points of both curves, and the searches for lower electronic states (160 atoms): 184 s on one H100.", "HSE06 relaxation of the perfect supercell, and band edges in the primitive cell, in our DFT code (160 atoms): 16 s on one H200.", "HSE06 electron–phonon couplings with the band edges in our DFT code (160 atoms): 116 s on one H100.", "DD-r²SCAN in our DFT code: both charges' relaxations, the points of both curves, and the searches for lower electronic states (160 atoms): 237 s on one H100.", "DD-r²SCAN relaxation of the perfect supercell, and band edges in the primitive cell, in our DFT code (160 atoms): 17 s on one H200.", "HISS in our DFT code: both charges' relaxations, the points of both curves, and the searches for lower electronic states (160 atoms): 236 s on one H100.", "HISS relaxation of the perfect supercell, and band edges in the primitive cell, in our DFT code (160 atoms): 34 s on one H200.", "r²SCAN in our DFT code: both charges' relaxations, the points of both curves, and the searches for lower electronic states (160 atoms): 701 s on 32 vCPUs (AMD EPYC 9755).", "r²SCAN relaxation of the perfect supercell, and band edges in the primitive cell, in our DFT code (160 atoms): 12 s on one H200."]}